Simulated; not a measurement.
{"formula": "Cu2ZnGeS4", "space_group": "Pmn2_1", "property": "effective masses", "method": {"name": "r²SCAN without spin–orbit coupling or phonons, as the bare bands' conductivity masses, averaged over each edge's carriers at 300 K", "program": "The DFT code and BoltzTraP2 26.3.1"}, "notes": ["A carrier's mass is the harmonic mean over directions.", "The distance to the next band is the least at one k-point, among the states within 0.1 eV of the edge.", "The remaining notes are on the crystal's structure and ground state.", "A real form can lie above another if it is made at high pressure or temperature. DFT can also misrank two forms, as r²SCAN puts rutile above anatase, and hcp Co above bcc.", "r²SCAN puts Cu's and Ag's filled d levels too high, so such a compound's gap is typically 0.6 to 1.1 eV too narrow, and can close."], "caution": "Some of these results are doubtful; see the notes after them.", "structure": {"cell": {"a": 7.414, "b": 6.48, "c": 6.171}, "sites": [["Cu", "4b", 0.2493, 0.1699, 0], ["Zn", "2a", 0, 0.3437, 0.4921], ["Ge", "2a", 0, 0.6671, 0.9923], ["S", "2a", 0, 0.3409, 0.872], ["S", "2a", 0, 0.6781, 0.3569], ["S", "4b", 0.244, 0.8378, 0.8684]], "relaxed_in": "r²SCAN", "starting_structure": "a calculated one from the Materials Project"}, "values": {"electron_mass_mₑ": 0.22, "electron_masses_by_direction_mₑ": {"along a": 0.2, "along c": 0.21, "along b": 0.26}, "electron_density_of_states_mass_mₑ": 0.2, "effective_density_of_conduction_states_at_300_K_per_cm3": 2.3e+18, "conduction_bottom_at": "Γ", "distance_to_the_next_conduction_band_eV": 0.37, "hole_mass_mₑ": 0.89, "hole_masses_by_direction_mₑ": {"along a": 0.41, "along c": 1.8, "along b": 2.4}, "hole_density_of_states_mass_mₑ": 1.1, "effective_density_of_valence_states_at_300_K_per_cm3": 3.1e+19, "valence_top_at": "Γ", "distance_to_the_next_valence_band_eV": 0.11}, "ground_state": {"method": "r²SCAN", "program": "dft", "energy_above_hull_meV_per_atom": 6, "magnetic_order": "none"}, "notes_on_the_results": {"notes": ["The gap of these bands, 0.91 eV, is well under HSE06's with spin–orbit coupling, 1.77, so a light band's mass is probably too light.", "The remaining notes are on the crystal's structure and ground state.", "The crystal lies 6 meV per atom above another structure of this formula, one from our own calculations in space group I-4."], "on_the_method": {"known_error": "These bands' gap is far from HSE06's, which our tests don't cover, and a light band's mass can then be off by a factor of two or more."}}, "run_times": {"this_property": ["r²SCAN single point with band energies, 6 runs (16 atoms, 96 k-points): from 17 s (bands at 86 k-points) to 57 s (bands at 320 k-points) on 16 vCPUs, summing to 3.9 min.", "BoltzTraP2, band interpolation and Boltzmann transport (16 atoms, 6 bands, 468 irreducible k-points): 14 s on 4 vCPUs (AMD EPYC).", "Together these used 63 vCPU-minutes."]}}